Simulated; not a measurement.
{"formula": "La2RhSi2", "space_group": "C2/m", "property": "orbital make-up of the electronic states", "method": {"name": "r²SCAN, with Löwdin's projections of the states", "program": "our DFT code", "known_error": "In our tests on 61 crystals, our DFT code and VASP agreed within 0.05 eV on a centre and 1 point on a share nine times in ten, but another choice of orbitals often changes a share by 10 to 60% of itself, and typically moves a centre by 0.1 eV, or by 0.3 for an early metal's d and 0.7 for a metal's p."}, "notes": ["Our DFT code projects the states on free atoms' orbitals, made orthogonal by Löwdin's method, and our own script averages over energy, so counts and shares are approximate.", "A shell's centre is the mean energy of the middle 80% of its filled states, over all its element's atoms, and its marks are the means around their 10% and 90% points. Its count includes its share of the bonds, so a formally empty shell has one too.", "Energies are from the Fermi level, and states are counted down to −12 eV, or −17 for La 5d and Si 3p. A shell may have gaps between its marks, so its centre is a mean and needn't be a level. Weight in a distant band can pull a mark far out, and the centre too.", "Densities of states are of both spins, and are converged to about 5%, except beside narrow peaks and in dips. Those at the Fermi level are averaged over about 0.1 eV, so beside a steep edge they take in its tail.", "The rest of the states lies in shells that aren't named, such as most elements' outer s, or in no orbital, as between the atoms. Most metals' empty p shells aren't projected on, so their neighbours' counts and shares take in part of that weight.", "The d shell of La is wide enough to take in part of the neighbours' states, so its weight in the filled states and at the Fermi level can be too high.", "The f shell of La is empty in the free atom, so its count is mixed in from other states, and its weight in the filled states and at the Fermi level depends much on the projection."], "structure": {"cell": {"a": 11.211, "b": 4.256, "c": 11.078, "beta": 117.79}, "sites": [["La", "4i", 0.1058, 0, 0.397], ["La", "4i", 0.2884, 0, 0.8566], ["Rh", "4i", 0.4518, 0, 0.193], ["Si", "4i", 0.0376, 0, 0.9154], ["Si", "4i", 0.3984, 0, 0.3884]], "relaxed_in": "r²SCAN", "starting_structure": "a calculated one from the Alexandria database"}, "values": {"filled_shells": {"La 5d": {"electrons_per_atom": 2.1, "centre_eV": -2.27, "lower_mark_eV": -6.6, "upper_mark_eV": -0.3}, "La 4f": {"electrons_per_atom": 0.2, "centre_eV": -1.6, "lower_mark_eV": -4.3, "upper_mark_eV": -0.2}, "Rh 4d": {"electrons_per_atom": 8.3, "centre_eV": -2.54, "lower_mark_eV": -3.9, "upper_mark_eV": -1.1}, "Si 3p": {"electrons_per_atom": 2.9, "centre_eV": -2.44, "lower_mark_eV": -5.3, "upper_mark_eV": -0.6}}, "states_at_the_fermi_level_per_eV_per_atom": 0.79, "mean_states_per_eV_per_atom_in_ranges_from_the_fermi_level": {"−1.5 to 0 eV": 0.75, "−0.3 to 0 eV": 0.64, "0 to 0.3 eV": 0.56, "0 to 1.5 eV": 0.65}, "shares_at_the_fermi_level_percent": {"La 5d": 43, "Si 3p": 28, "Rh 4d": 15, "La 4f": 5, "the rest": 9}, "states_at_the_fermi_level_per_eV_per_atom_of_its_element": {"La 5d": 0.84, "La 4f": 0.096, "Rh 4d": 0.61, "Si 3p": 0.55}}, "ground_state": {"method": "r²SCAN", "program": "our DFT code", "energy_above_hull_meV_per_atom": 39, "magnetic_order": "none"}, "notes_on_the_results": {"notes": ["Within 1.5 eV of the Fermi level the density of states, per eV and atom and averaged over about 0.1 eV, is highest (1.04) at −1.40 eV. It stays above half of that from −1.73 to −0.43 eV, which reaches beyond those 1.5 eV. Within 1.5 eV of the Fermi level it is lowest (0.42) at +1.35 eV."]}, "run_times": {"this_property": ["Our DFT code, r²SCAN single point with density of states (10 atoms, 9×9×9 k-mesh, 17×17×17 k-mesh for the density of states): 1.9 min on 16 vCPUs (AMD EPYC)."]}}